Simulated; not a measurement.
{"formula": "Cr2PaTiO8", "space_group": "I-4m2", "property": "effective masses", "method": {"name": "r²SCAN+U without spin–orbit coupling or phonons, as the bare bands' conductivity masses, averaged over each edge's carriers at 300 K", "program": "The DFT code and BoltzTraP2 26.3.1"}, "notes": ["A carrier's mass is the harmonic mean over directions.", "The distance to the next band is the least at one k-point, among the states within 0.1 eV of the edge.", "A density-of-states mass is that of one band with both spins which would hold as many carriers.", "The moments are held in their order, which a real crystal may have lost at 300 K. Another order, even of nearly the same energy, can halve or double a heavy mass.", "These masses can depend strongly on the U, and with the same U two codes differed by a quarter in one of our tests. Real carriers in such a crystal may hop as small polarons, which are left out.", "In reality an actinide's 5f bands are much changed by spin–orbit coupling and by correlation, which are left out, so the figures for any edge that is made of them are only a rough guide.", "Coordinates of k are in the reciprocal axes of the conventional cell.", "The remaining notes are on the crystal's structure and ground state.", "Few compounds of Pa have been made, so a missing competing phase is likelier than usual.", "In our tests on oxides, the gap in r²SCAN with a U missed measured ones by 0.5 eV on average, and was about as often too wide as too narrow.", "r²SCAN+U can choose the wrong magnetic order, or give one to a crystal that really has none."], "caution": "Some of these results are doubtful; see the notes after them.", "values": {"electron_mass_mₑ": 1.2, "electron_masses_by_direction_mₑ": {"in the ab plane": 1.1, "along c": 1.8}, "electron_density_of_states_mass_mₑ": 1.2, "effective_density_of_conduction_states_at_300_K_per_cm3": 3.2e+19, "conduction_bottom_at": "zone-boundary point k = (0.5, 0.5, 0.5)", "distance_to_the_next_conduction_band_of_its_spin_eV": 0.18, "distance_to_the_conduction_bottom_of_the_other_spin_eV": 0.42, "hole_mass_mₑ": 3.7, "hole_masses_by_direction_mₑ": {"in the ab plane": 3.6, "along c": 3.9}, "hole_density_of_states_mass_mₑ": 2.5, "effective_density_of_valence_states_at_300_K_per_cm3": 9.8e+19, "valence_top_at": "zone-boundary point k = (1, 0, 0)", "distance_to_the_next_valence_band_of_its_spin_eV": 0.02, "distance_to_the_valence_top_of_the_other_spin_eV": 1.39}, "structure": {"cell": {"a": 6.65, "c": 6.493}, "sites": [["Cr", "2a", 0, 0, 0], ["Cr", "2c", 0, 0.5, 0.25], ["Pa", "2b", 0, 0, 0.5], ["Ti", "2d", 0, 0.5, 0.75], ["O", "8i", 0.1955, 0, 0.1834], ["O", "8i", 0.3227, 0, 0.5314]], "relaxed_in": "r²SCAN+U (U = 1 eV on Cr and 1.4 eV on Ti)", "starting_structure": "a calculated one from the Alexandria database"}, "ground_state": {"method": "r²SCAN+U", "program": "dft", "energy_above_hull_meV_per_atom": 267, "magnetic_order": "ferromagnetic"}, "notes_on_the_results": {"notes": ["The gap of these bands, 1.03 eV, is well under HSE06's, 2.26, but HSE06 can overstate the gaps of such compounds, so either may be the nearer.", "The remaining notes are on the crystal's structure and ground state.", "The gap depends on the magnetic order: on the k-points of the final runs in r²SCAN+U, an order with opposed spins at +6.0 meV per Cr has a gap about 0.3 eV wider than the given order's."], "on_the_method": {"known_error": "We have no test on magnets or on bands as narrow as its holes', whose masses depend strongly on the functional and the U, and whose real carriers often hop as small polarons."}}, "run_times": {"this_property": ["r²SCAN+U single point with band energies, 5 runs (12 atoms, 256 k-points, spin-polarised): from 29 s (bands at 107 k-points) to 72 s (bands at 266 k-points) on 16 vCPUs (Intel Xeon), summing to 4.3 min.", "BoltzTraP2, band interpolation and Boltzmann transport (12 atoms, 7 bands, 392 irreducible k-points): 8 s on 4 vCPUs (AMD EPYC).", "Together these used 70 vCPU-minutes."]}}